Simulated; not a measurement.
{"formula": "Y6O5F8", "space_group": "P2_1/c", "property": "refractive index and optical absorption", "method": {"name": "r²SCAN by independent particles, moved to HSE06's gap, without excitons, local fields, phonons or spin–orbit coupling", "program": "dft", "known_error": "In our tests on 54 crystals with direct gaps over 1.2 eV, it missed the refractive index measured below the gap by 3% on average, while Abbe numbers were about a quarter too high, and absorption near the edge was often only half the measured."}, "notes": ["The onsets share the error of HSE06's gap. In our tests on 19 crystals other than halides to which it gave over 6 eV, HSE06 missed the measured gap, mostly an edge of absorption, by 0.65 eV on average, and was usually too narrow.", "The remaining notes are on the crystal's structure and ground state.", "The gap in r²SCAN is typically 20 to 30% too narrow, by our tests."], "values": {"refractive_index_at_long_wavelengths": 1.73, "electronic_permittivity": 2.98, "refractive_index_at_589_nm": 1.74, "refractive_index_at_589_nm_by_polarisation": {"along a": 1.72, "along b": 1.75, "along c": 1.76}, "birefringence_at_long_wavelengths": 0.036, "birefringence_at_589_nm": 0.038, "abbe_number": 62, "onset_of_direct_absorption_at_1_per_μm_eV": 7.22, "onset_above_band_gap_eV": 0.42, "onset_of_direct_absorption_at_10_per_μm_eV": 7.62, "direct_absorption_at_589_nm_per_μm": 0, "efficiency_of_an_ideal_solar_cell_0.5_μm_thick_by_direct_absorption_percent": 0.0}, "structure": {"cell": {"a": 5.43, "b": 5.533, "c": 33.085, "beta": 90.2}, "sites": [["Y", "4e", 0.2021, 0.2266, 0.4173], ["Y", "4e", 0.2076, 0.2316, 0.0824], ["Y", "4e", 0.211, 0.7156, 0.6651], ["Y", "4e", 0.2107, 0.7485, 0.5], ["Y", "4e", 0.2116, 0.7417, 0.8357], ["Y", "4e", 0.2241, 0.2088, 0.2506], ["O", "4e", 0.0134, 0.0217, 0.542], ["O", "4e", 0.0116, 0.0223, 0.9581], ["O", "4e", 0.0311, 0.508, 0.1276], ["O", "4e", 0.0233, 0.5079, 0.3747], ["O", "4e", 0.0387, 0.0119, 0.7896], ["F", "4e", 0.047, 0.0121, 0.7085], ["F", "4e", 0.3865, 0.6657, 0.7502], ["F", "4e", 0.4072, 0.1259, 0.3142], ["F", "4e", 0.407, 0.1432, 0.1851], ["F", "4e", 0.4449, 0.6084, 0.8883], ["F", "4e", 0.4597, 0.6004, 0.614], ["F", "4e", 0.48, 0.0751, 0.0375], ["F", "4e", 0.4799, 0.0769, 0.4625]], "relaxed_in": "r²SCAN", "starting_structure": "a calculated one from the Materials Project"}, "ground_state": {"method": "r²SCAN", "program": "dft", "energy_above_hull_meV_per_atom": 13, "magnetic_order": "none"}, "notes_on_the_results": {"notes": ["Every transition is moved up by 1.01 eV, which makes the least direct gap 6.86 eV, as in HSE06. The band gap in HSE06 is 6.80 eV, and without phonons nothing is absorbed between the two.", "The transition across r²SCAN's least direct gap, at Γ, is weak: its Kane energy 2|p|²/m is 0.10 eV, as a mean over polarisations. That is summed over the 2 transitions within about 0.03 eV of the lowest. The first transition at that point whose mean Kane energy is 1 eV or more lies 0.79 eV higher.", "Direct absorption that is under 1 per μm, but can still matter in a thick piece, begins at the least direct gap of 6.86 eV.", "Some polarisation reaches 1 per μm at 7.18 eV, and at 7.71 eV all of them do, a spread of 0.53 eV. The first polarisation lies at 5° from c and the last along a, 84° apart.", "Up to 14 eV, the mean ε₂, smoothed by 0.1 eV, has a peak of 5.3 at 11.5 eV."]}, "run_times": {"this_property": ["HSE06 single point with band energies (76 atoms, 9 k-points, bands at 3 k-points): 63 s on 32 vCPUs (Intel Xeon).", "r²SCAN single point with independent-particle optics (76 atoms, 25 k-points, 655 bands, k·p interpolation between the k-points): 4.8 min on 16 vCPUs (Intel Xeon).", "r²SCAN single point with independent-particle optics (76 atoms, 25 k-points, 1 k-point for the optics, 270 empty bands): 80 s on 16 vCPUs (Intel Xeon).", "Together these used 2.2 vCPU-hours."]}}